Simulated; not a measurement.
{"material": "amorphous Si₀.₈Be₀.₂O₁.₈ on GaN", "family": "amorphous insulators on GaN and silicon carbide", "design": {"channel": "GaN", "host": "Si", "guest": "Be", "share": 0.2, "nitrogen": 0}, "what": "one periodic stack of amorphous Si₀.₈Be₀.₂O₁.₈ and GaN(0001), with two interfaces", "formula": "Be9Ga120H18N120O90Si36", "method": "Quenched from the melt with the learned potential PET-MAD, and partly relaxed in r²SCAN with the channel's inner planes held. The barriers use this stack's line-up, HSE06 edges for the channel, and dielectric-dependent PBE0 edges for the vibrating glass. The channel is two mirrored halves, whose backs are capped with hydrogen and face each other across a gap.", "check_against_measurements": {"summary": "Barriers for holes were compared with 18 photoemission values from three groups, mostly of simple oxides on GaN. A change of insulator within one group's values was 0.63 eV off, against 1.03 eV for predicting no change, but among the metal oxides alone it was hardly better than predicting no change. Barriers for electrons failed the same check (1.6 eV off, no better than no change), and oxynitrides, the interface's own dipole and the other properties are unchecked.", "properties": {"barrier for holes": {"bar": "missed, with an error in a change of 0.63 eV, where 0.5 was allowed and predicting no change gives 1.03", "least_change_taken_as_resolved": "0.65 eV"}}, "failed": {"barrier for electrons": "an error in a change of 1.63 eV, against a bar of 0.50 and 1.60 for predicting no change"}}, "known_limit": "Against 12 measured cases on GaN and SiC, ten of this method's conduction edges were within about 0.8 eV, as often high as low. MgO's was about 3 eV too low, and that of an oxide of Al and Ti 1.5 eV too high. So a change in the barrier for electrons between insulators was no better than predicting none.", "caveats": ["By our own rule, a cell is partly crystallised if its cations' strongest Bragg peak is over half a perfect crystal's. Glassy ones have 0.15 to 0.4 of it, and some lie between.", "The hybrid's gaps of these glasses can miss those of real films by about 2 eV either way. Silica's is 9.9 eV against a measured 8.9 (Afanas'ev and Stesmans, 2000), and MgO's barriers on GaN are 2.3 eV for holes and 0.1 for electrons, against a measured 1.2 and 2.8 (Supardan and colleagues, 2019)."], "against_photoemission": "This very pair wasn't compared. In the check's SiO₂ on GaN, the barrier for holes is within 0.1 eV of the median of 2 series of measurements (whose values span 1.2 eV). This design may miss by another amount.", "quench_ps": 13.8, "partly_crystallised": false, "strongest_bragg_peak_of_the_cations": 0.185, "barriers_ev": {"electrons": 4.451, "holes": 1.686}, "r2scan_gap_at_one_k_point_ev": 1.968, "largest_force_left_ev_angstrom": 0.089, "structure_from_learned_potential": {"lattice_angstrom": [[9.567, 5.524, 0.0], [-9.567, 5.524, 0.0], [0.0, 0.0, 46.788]], "sites_fractional": [["Ga", 0.9981, 0.5043, 0.6017], ["Ga", 0.176, 0.8335, 0.6005], ["Ga", 0.0086, 0.0181, 0.6024], ["Ga", 0.1732, 0.3406, 0.6023], ["Ga", 0.3452, 0.6709, 0.6008], ["Ga", 0.3376, 0.1694, 0.6006], ["Ga", 0.5063, 0.4993, 0.5999], ["Ga", 0.6744, 0.8401, 0.5983], ["Ga", 0.5074, 0.0081, 0.5982], ["Ga", 0.6791, 0.3344, 0.5984], ["Ga", 0.839, 0.6705, 0.5939], ["Ga", 0.8276, 0.1628, 0.5975], ["N", 0.175, 0.6662, 0.5866], ["N", 0.3348, 0.0014, 0.5849], ["N", 0.172, 0.1741, 0.5863], ["N", 0.3395, 0.5015, 0.5867], ["N", 0.5056, 0.8385, 0.5861], ["N", 0.5101, 0.3345, 0.5869], ["N", 0.6705, 0.6675, 0.5849], ["N", 0.8423, 0.0024, 0.5854], ["N", 0.6677, 0.1681, 0.5826], ["N", 0.8385, 0.5063, 0.584], ["N", 0.0078, 0.8432, 0.5901], ["N", 0.0008, 0.3365, 0.588], ["Ga", 0.168, 0.6662, 0.5449], ["Ga", 0.3338, 0.0005, 0.544], ["Ga", 0.1676, 0.1681, 0.5448], ["Ga", 0.3334, 0.4997, 0.5448], ["Ga", 0.4998, 0.8339, 0.5443], ["Ga", 0.5013, 0.333, 0.5447], ["Ga", 0.6656, 0.6661, 0.5434], ["Ga", 0.835, 0.0004, 0.5439], ["Ga", 0.6662, 0.1665, 0.5426], ["Ga", 0.834, 0.4993, 0.543], ["Ga", 0.003, 0.8368, 0.5446], ["Ga", 0.0006, 0.3344, 0.5453], ["N", 0.0, 0.5, 0.5305], ["N", 0.1667, 0.8333, 0.5305], ["N", 0.0, 0.0, 0.5305], ["N", 0.1667, 0.3333, 0.5305], ["N", 0.3333, 0.6667, 0.5305], ["N", 0.3333, 0.1667, 0.5305], ["N", 0.5, 0.5, 0.5305], ["N", 0.6667, 0.8333, 0.5305], ["N", 0.5, 0.0, 0.5305], ["N", 0.6667, 0.3333, 0.5305], ["N", 0.8333, 0.6667, 0.5305], ["N", 0.8333, 0.1667, 0.5305], ["Ga", 0.0, 0.5, 0.4887], ["Ga", 0.1667, 0.8333, 0.4887], ["Ga", 0.0, 0.0, 0.4887], ["Ga", 0.1667, 0.3333, 0.4887], ["Ga", 0.3333, 0.6667, 0.4887], ["Ga", 0.3333, 0.1667, 0.4887], ["Ga", 0.5, 0.5, 0.4887], ["Ga", 0.6667, 0.8333, 0.4887], ["Ga", 0.5, 0.0, 0.4887], ["Ga", 0.6667, 0.3333, 0.4887], ["Ga", 0.8333, 0.6667, 0.4887], ["Ga", 0.8333, 0.1667, 0.4887], ["N", 0.1667, 0.6667, 0.475], ["N", 0.3333, 1.0, 0.475], ["N", 0.1667, 0.1667, 0.475], ["N", 0.3333, 0.5, 0.475], ["N", 0.5, 0.8333, 0.475], ["N", 0.5, 0.3333, 0.475], ["N", 0.6667, 0.6667, 0.475], ["N", 0.8333, 1.0, 0.475], ["N", 0.6667, 0.1667, 0.475], ["N", 0.8333, 0.5, 0.475], ["N", 0.0, 0.8333, 0.475], ["N", 1.0, 0.3333, 0.475], ["Ga", 0.1667, 0.6667, 0.4331], ["Ga", 0.3333, 1.0, 0.4331], ["Ga", 0.1667, 0.1667, 0.4331], ["Ga", 0.3333, 0.5, 0.4331], ["Ga", 0.5, 0.8333, 0.4331], ["Ga", 0.5, 0.3333, 0.4331], ["Ga", 0.6667, 0.6667, 0.4331], ["Ga", 0.8333, 1.0, 0.4331], ["Ga", 0.6667, 0.1667, 0.4331], ["Ga", 0.8333, 0.5, 0.4331], ["Ga", 0.0, 0.8333, 0.4331], ["Ga", 1.0, 0.3333, 0.4331], ["N", 0.0, 0.5, 0.4195], ["N", 0.1667, 0.8333, 0.4195], ["N", 0.0, 0.0, 0.4195], ["N", 0.1667, 0.3333, 0.4195], ["N", 0.3333, 0.6667, 0.4195], ["N", 0.3333, 0.1667, 0.4195], ["N", 0.5, 0.5, 0.4195], ["N", 0.6667, 0.8333, 0.4195], ["N", 0.5, 0.0, 0.4195], ["N", 0.6667, 0.3333, 0.4195], ["N", 0.8333, 0.6667, 0.4195], ["N", 0.8333, 0.1667, 0.4195], ["Ga", 0.0, 0.5, 0.3776], ["Ga", 0.1667, 0.8333, 0.3776], ["Ga", 0.0, 0.0, 0.3776], ["Ga", 0.1667, 0.3333, 0.3776], ["Ga", 0.3333, 0.6667, 0.3776], ["Ga", 0.3333, 0.1667, 0.3776], ["Ga", 0.5, 0.5, 0.3776], ["Ga", 0.6667, 0.8333, 0.3776], ["Ga", 0.5, 0.0, 0.3776], ["Ga", 0.6667, 0.3333, 0.3776], ["Ga", 0.8333, 0.6667, 0.3776], ["Ga", 0.8333, 0.1667, 0.3776], ["N", 0.1667, 0.6667, 0.364], ["N", 0.3333, 1.0, 0.364], ["N", 0.1667, 0.1667, 0.364], ["N", 0.3333, 0.5, 0.364], ["N", 0.5, 0.8333, 0.364], ["N", 0.5, 0.3333, 0.364], ["N", 0.6667, 0.6667, 0.364], ["N", 0.8333, 1.0, 0.364], ["N", 0.6667, 0.1667, 0.364], ["N", 0.8333, 0.5, 0.364], ["N", 0.0, 0.8333, 0.364], ["N", 1.0, 0.3333, 0.364], ["H", 0.3333, 1.0, 0.3422], ["H", 0.1667, 0.1667, 0.3422], ["H", 0.3333, 0.5, 0.3422], ["H", 0.5, 0.8333, 0.3422], ["H", 0.6667, 0.6667, 0.3422], ["H", 0.6667, 0.1667, 0.3422], ["H", 0.8333, 0.5, 0.3422], ["H", 0.0, 0.8333, 0.3422], ["H", 1.0, 0.3333, 0.3422], ["Ga", 0.997, 0.4998, 0.0007], ["Ga", 0.163, 0.8385, 0.9985], ["Ga", 0.9978, 0.0048, 0.0018], ["Ga", 0.1666, 0.3374, 0.0039], ["Ga", 0.3352, 0.68, 0.0019], ["Ga", 0.325, 0.1672, 0.0001], ["Ga", 0.4951, 0.5047, 0.9982], ["Ga", 0.6674, 0.8344, 0.0069], ["Ga", 0.4883, 0.9892, 0.9982], ["Ga", 0.6577, 0.3289, 0.9981], ["Ga", 0.8337, 0.6662, 0.0026], ["Ga", 0.8321, 0.1752, 0.9988], ["N", 0.1643, 0.6696, 0.0131], ["N", 0.3303, 0.0005, 0.0129], ["N", 0.1633, 0.1688, 0.0169], ["N", 0.3346, 0.5115, 0.0137], ["N", 0.5026, 0.8351, 0.0156], ["N", 0.4942, 0.3375, 0.0124], ["N", 0.6654, 0.6663, 0.014], ["N", 0.8284, 0.0058, 0.0138], ["N", 0.655, 0.1594, 0.0119], ["N", 0.8269, 0.4923, 0.014], ["N", 0.998, 0.8377, 0.0146], ["N", 0.9977, 0.3364, 0.0147], ["Ga", 0.1659, 0.667, 0.0555], ["Ga", 0.3329, 0.0002, 0.0548], ["Ga", 0.1669, 0.1666, 0.0569], ["Ga", 0.3343, 0.5017, 0.0557], ["Ga", 0.4994, 0.8341, 0.0571], ["Ga", 0.4991, 0.3336, 0.0546], ["Ga", 0.6662, 0.6649, 0.0563], ["Ga", 0.8346, 0.0028, 0.0562], ["Ga", 0.6645, 0.1654, 0.0543], ["Ga", 0.8321, 0.4975, 0.0555], ["Ga", 0.0009, 0.8347, 0.0558], ["Ga", 0.9995, 0.3336, 0.056], ["N", 0.0, 0.5, 0.0692], ["N", 0.1667, 0.8333, 0.0692], ["N", 0.0, 0.0, 0.0692], ["N", 0.1667, 0.3333, 0.0692], ["N", 0.3333, 0.6667, 0.0692], ["N", 0.3333, 0.1667, 0.0692], ["N", 0.5, 0.5, 0.0692], ["N", 0.6667, 0.8333, 0.0692], ["N", 0.5, 0.0, 0.0692], ["N", 0.6667, 0.3333, 0.0692], ["N", 0.8333, 0.6667, 0.0692], ["N", 0.8333, 0.1667, 0.0692], ["Ga", 0.0, 0.5, 0.111], ["Ga", 0.1667, 0.8333, 0.111], ["Ga", 0.0, 0.0, 0.111], ["Ga", 0.1667, 0.3333, 0.111], ["Ga", 0.3333, 0.6667, 0.111], ["Ga", 0.3333, 0.1667, 0.111], ["Ga", 0.5, 0.5, 0.111], ["Ga", 0.6667, 0.8333, 0.111], ["Ga", 0.5, 0.0, 0.111], ["Ga", 0.6667, 0.3333, 0.111], ["Ga", 0.8333, 0.6667, 0.111], ["Ga", 0.8333, 0.1667, 0.111], ["N", 0.1667, 0.6667, 0.1247], ["N", 0.3333, 1.0, 0.1247], ["N", 0.1667, 0.1667, 0.1247], ["N", 0.3333, 0.5, 0.1247], ["N", 0.5, 0.8333, 0.1247], ["N", 0.5, 0.3333, 0.1247], ["N", 0.6667, 0.6667, 0.1247], ["N", 0.8333, 1.0, 0.1247], ["N", 0.6667, 0.1667, 0.1247], ["N", 0.8333, 0.5, 0.1247], ["N", 0.0, 0.8333, 0.1247], ["N", 1.0, 0.3333, 0.1247], ["Ga", 0.1667, 0.6667, 0.1665], ["Ga", 0.3333, 1.0, 0.1665], ["Ga", 0.1667, 0.1667, 0.1665], ["Ga", 0.3333, 0.5, 0.1665], ["Ga", 0.5, 0.8333, 0.1665], ["Ga", 0.5, 0.3333, 0.1665], ["Ga", 0.6667, 0.6667, 0.1665], ["Ga", 0.8333, 1.0, 0.1665], ["Ga", 0.6667, 0.1667, 0.1665], ["Ga", 0.8333, 0.5, 0.1665], ["Ga", 0.0, 0.8333, 0.1665], ["Ga", 1.0, 0.3333, 0.1665], ["N", 0.0, 0.5, 0.1802], ["N", 0.1667, 0.8333, 0.1802], ["N", 0.0, 0.0, 0.1802], ["N", 0.1667, 0.3333, 0.1802], ["N", 0.3333, 0.6667, 0.1802], ["N", 0.3333, 0.1667, 0.1802], ["N", 0.5, 0.5, 0.1802], ["N", 0.6667, 0.8333, 0.1802], ["N", 0.5, 0.0, 0.1802], ["N", 0.6667, 0.3333, 0.1802], ["N", 0.8333, 0.6667, 0.1802], ["N", 0.8333, 0.1667, 0.1802], ["Ga", 0.0, 0.5, 0.222], ["Ga", 0.1667, 0.8333, 0.222], ["Ga", 0.0, 0.0, 0.222], ["Ga", 0.1667, 0.3333, 0.222], ["Ga", 0.3333, 0.6667, 0.222], ["Ga", 0.3333, 0.1667, 0.222], ["Ga", 0.5, 0.5, 0.222], ["Ga", 0.6667, 0.8333, 0.222], ["Ga", 0.5, 0.0, 0.222], ["Ga", 0.6667, 0.3333, 0.222], ["Ga", 0.8333, 0.6667, 0.222], ["Ga", 0.8333, 0.1667, 0.222], ["N", 0.1667, 0.6667, 0.2357], ["N", 0.3333, 1.0, 0.2357], ["N", 0.1667, 0.1667, 0.2357], ["N", 0.3333, 0.5, 0.2357], ["N", 0.5, 0.8333, 0.2357], ["N", 0.5, 0.3333, 0.2357], ["N", 0.6667, 0.6667, 0.2357], ["N", 0.8333, 1.0, 0.2357], ["N", 0.6667, 0.1667, 0.2357], ["N", 0.8333, 0.5, 0.2357], ["N", 0.0, 0.8333, 0.2357], ["N", 1.0, 0.3333, 0.2357], ["H", 0.3333, 1.0, 0.2575], ["H", 0.1667, 0.1667, 0.2575], ["H", 0.3333, 0.5, 0.2575], ["H", 0.5, 0.8333, 0.2575], ["H", 0.6667, 0.6667, 0.2575], ["H", 0.6667, 0.1667, 0.2575], ["H", 0.8333, 0.5, 0.2575], ["H", 0.0, 0.8333, 0.2575], ["H", 1.0, 0.3333, 0.2575], ["O", 0.5703, 0.7263, 0.6848], ["O", 0.4316, 0.0743, 0.8602], ["Si", 0.389, 0.5145, 0.8717], ["Si", 0.3214, 0.6708, 0.7781], ["O", 0.1374, 0.192, 0.9201], ["O", 0.3597, 0.975, 0.6857], ["O", 0.7487, 0.0943, 0.6327], ["O", 0.237, 0.8082, 0.6402], ["Si", 0.1003, 0.4128, 0.8069], ["O", 0.2361, 0.7506, 0.7715], ["O", 0.7176, 0.5007, 0.7617], ["Si", 0.5065, 0.5059, 0.9299], ["O", 0.2946, 0.7438, 0.914], ["O", 0.7734, 0.791, 0.9113], ["O", 0.7548, 0.4462, 0.7087], ["O", 0.0505, 0.7446, 0.6806], ["O", 0.6546, 0.092, 0.8795], ["O", 0.068, 0.1997, 0.694], ["O", 0.6541, 0.9451, 0.7724], ["O", 0.6408, 0.6711, 0.734], ["Si", 0.59, 0.5661, 0.8179], ["O", 0.5023, 0.5643, 0.9608], ["Si", 0.1096, 0.6688, 0.6597], ["O", 0.4967, 0.592, 0.9013], ["Si", 0.8532, 0.7082, 0.8507], ["O", 0.7979, 0.1769, 0.7443], ["O", 0.3149, 0.972, 0.7401], ["O", 0.2422, 0.0301, 0.6369], ["O", 0.4622, 0.0121, 0.9187], ["O", 0.351, 0.4635, 0.6778], ["O", 0.8491, 0.6501, 0.965], ["O", 0.835, 0.2493, 0.9637], ["Si", 0.5418, 0.6836, 0.6515], ["Si", 0.1422, 0.1738, 0.955], ["O", 0.6808, 0.8656, 0.8741], ["O", 0.9889, 0.0514, 0.9648], ["O", 0.0001, 0.5208, 0.9585], ["O", 0.9237, 0.8662, 0.864], ["O", 0.7325, 0.6952, 0.8297], ["O", 0.9645, 0.3043, 0.7882], ["O", 0.4539, 0.9928, 0.7883], ["O", 0.2328, 0.1849, 0.7362], ["O", 0.9615, 0.6803, 0.8336], ["O", 0.4311, 0.7592, 0.804], ["Si", 0.1635, 0.134, 0.7054], ["Si", 0.546, 0.9228, 0.798], ["O", 0.4049, 0.4363, 0.7488], ["O", 0.3385, 0.2873, 0.6333], ["Be", 0.2159, 0.1447, 0.6494], ["O", 0.9472, 0.6654, 0.9161], ["O", 0.286, 0.5755, 0.8726], ["Be", 0.2114, 0.2491, 0.823], ["O", 0.2286, 0.5075, 0.7852], ["Si", 0.3394, 0.9722, 0.6518], ["Si", 0.8358, 0.5292, 0.7375], ["Si", 0.5181, 0.1066, 0.8892], ["O", 0.2006, 0.9592, 0.7901], ["Si", 0.6269, 0.3668, 0.7826], ["Si", 0.4324, 0.8637, 0.9317], ["O", 0.5471, 0.3675, 0.6743], ["Si", 0.9767, 0.797, 0.7032], ["O", 0.9192, 0.2708, 0.6663], ["Be", 0.007, 0.2048, 0.9073], ["O", 0.0761, 0.964, 0.7076], ["O", 0.5122, 0.2039, 0.7177], ["O", 0.5469, 0.9859, 0.7243], ["O", 0.9116, 0.0713, 0.8931], ["Si", 0.9185, 0.3643, 0.9396], ["Si", 0.299, 0.7255, 0.8794], ["Si", 0.4357, 0.0344, 0.7165], ["Si", 0.5079, 0.5993, 0.7548], ["O", 0.4858, 0.0404, 0.6358], ["O", 0.1429, 0.3325, 0.8293], ["Be", 0.8872, 0.5364, 0.8927], ["O", 0.3986, 0.3422, 0.9266], ["O", 0.4197, 0.6796, 0.7513], ["Si", 0.0438, 0.6052, 0.8469], ["Si", 0.624, 0.3103, 0.6946], ["O", 0.1793, 0.3275, 0.966], ["Be", 0.617, 0.7746, 0.9063], ["O", 0.5362, 0.5344, 0.6404], ["O", 0.7164, 0.2876, 0.7854], ["O", 0.4043, 0.8602, 0.967], ["O", 0.5593, 0.8338, 0.928], ["O", 0.1761, 0.5871, 0.674], ["O", 0.0488, 0.1091, 0.6417], ["Si", 0.4172, 0.3812, 0.6625], ["Si", 0.608, 0.9535, 0.8606], ["O", 0.9188, 0.4534, 0.75], ["Si", 0.2982, 0.9194, 0.773], ["O", 0.0715, 0.5287, 0.8211], ["O", 0.6373, 0.9823, 0.8271], ["Si", 0.3374, 0.2801, 0.761], ["O", 0.2808, 0.1905, 0.6802], ["O", 0.6068, 0.429, 0.813], ["O", 0.4494, 0.8398, 0.8678], ["O", 0.4752, 0.5375, 0.8429], ["O", 0.8276, 0.7768, 0.6925], ["O", 0.2439, 0.2307, 0.7901], ["Si", 0.7673, 0.2235, 0.6522], ["Be", 0.2625, 0.5221, 0.6619], ["Si", 0.9868, 0.6691, 0.9491], ["O", 0.9646, 0.4993, 0.8723], ["O", 0.3013, 0.3508, 0.8782], ["O", 0.6091, 0.3054, 0.9602], ["O", 0.2353, 0.1323, 0.8356], ["O", 0.2733, 0.1042, 0.8914], ["O", 0.5543, 0.6106, 0.7881], ["Be", 0.3037, 0.0922, 0.8597], ["O", 0.6705, 0.2085, 0.6793], ["Be", 0.7965, 0.6606, 0.909], ["O", 0.6738, 0.8074, 0.6358], ["Si", 0.6514, 0.3578, 0.9282], ["O", 0.6587, 0.5131, 0.9248], ["Si", 0.6974, 0.7802, 0.7074], ["Si", 0.8422, 0.9132, 0.8858], ["Si", 0.0417, 0.2355, 0.6615], ["O", 0.939, 0.6943, 0.7312], ["O", 0.1267, 0.798, 0.9609], ["O", 0.7891, 0.5979, 0.8776], ["O", 0.765, 0.342, 0.6322], ["Si", 0.6874, 0.0119, 0.7402], ["O", 0.9968, 0.5932, 0.6346], ["O", 0.5674, 0.2631, 0.9016], ["Si", 0.8509, 0.3046, 0.7669], ["O", 0.2576, 0.1307, 0.9638], ["O", 0.7495, 0.9351, 0.7205], ["O", 0.153, 0.3734, 0.6418], ["Be", 0.2306, 0.0893, 0.8044], ["O", 0.4711, 0.2628, 0.7705], ["O", 0.1842, 0.7369, 0.8608], ["O", 0.8131, 0.4002, 0.9206], ["O", 0.008, 0.3316, 0.9188], ["Si", 0.2846, 0.2413, 0.9026], ["O", 0.3884, 0.6566, 0.6398]]}, "structure_after_r2scan": {"lattice_angstrom": [[9.567, 5.524, 0.0], [-9.567, 5.524, 0.0], [0.0, 0.0, 46.788]], "sites_fractional": [["Ga", 0.9996, 0.5041, 0.6013], ["Ga", 0.1748, 0.8408, 0.6028], ["Ga", 0.0053, 0.0112, 0.6016], ["Ga", 0.1664, 0.3339, 0.6013], ["Ga", 0.3396, 0.6673, 0.6022], ["Ga", 0.3401, 0.1727, 0.5983], ["Ga", 0.5049, 0.4994, 0.5979], ["Ga", 0.6711, 0.8384, 0.5993], ["Ga", 0.507, 0.0058, 0.6002], ["Ga", 0.6778, 0.3313, 0.5989], ["Ga", 0.8355, 0.6679, 0.594], ["Ga", 0.8228, 0.1589, 0.5971], ["N", 0.1734, 0.6704, 0.5873], ["N", 0.3354, 0.0034, 0.5853], ["N", 0.1698, 0.171, 0.5857], ["N", 0.3345, 0.4976, 0.5865], ["N", 0.5015, 0.8346, 0.5869], ["N", 0.5111, 0.3365, 0.586], ["N", 0.6686, 0.667, 0.5845], ["N", 0.839, 0.9989, 0.5853], ["N", 0.6632, 0.1653, 0.5824], ["N", 0.8367, 0.5035, 0.5847], ["N", 0.0042, 0.8391, 0.5889], ["N", 0.9969, 0.3331, 0.5877], ["Ga", 0.1683, 0.6676, 0.5455], ["Ga", 0.3339, 0.0001, 0.5445], ["Ga", 0.1669, 0.1677, 0.5444], ["Ga", 0.3325, 0.4997, 0.5447], ["Ga", 0.4992, 0.8336, 0.545], ["Ga", 0.5019, 0.3334, 0.5442], ["Ga", 0.666, 0.6667, 0.5432], ["Ga", 0.8344, 0.9995, 0.544], ["Ga", 0.6651, 0.1658, 0.5426], ["Ga", 0.8337, 0.499, 0.5434], ["Ga", 0.003, 0.8362, 0.5448], ["Ga", 0.9999, 0.3339, 0.5452], ["N", 0.0, 0.5, 0.5305], ["N", 0.1667, 0.8333, 0.5305], ["N", 0.0, 0.0, 0.5305], ["N", 0.1667, 0.3333, 0.5305], ["N", 0.3333, 0.6667, 0.5305], ["N", 0.3333, 0.1667, 0.5305], ["N", 0.5, 0.5, 0.5305], ["N", 0.6667, 0.8333, 0.5305], ["N", 0.5, 0.0, 0.5305], ["N", 0.6667, 0.3333, 0.5305], ["N", 0.8333, 0.6667, 0.5305], ["N", 0.8333, 0.1667, 0.5305], ["Ga", 0.0, 0.5, 0.4887], ["Ga", 0.1667, 0.8333, 0.4887], ["Ga", 0.0, 0.0, 0.4887], ["Ga", 0.1667, 0.3333, 0.4887], ["Ga", 0.3333, 0.6667, 0.4887], ["Ga", 0.3333, 0.1667, 0.4887], ["Ga", 0.5, 0.5, 0.4887], ["Ga", 0.6667, 0.8333, 0.4887], ["Ga", 0.5, 0.0, 0.4887], ["Ga", 0.6667, 0.3333, 0.4887], ["Ga", 0.8333, 0.6667, 0.4887], ["Ga", 0.8333, 0.1667, 0.4887], ["N", 0.1667, 0.6667, 0.475], ["N", 0.3333, 1.0, 0.475], ["N", 0.1667, 0.1667, 0.475], ["N", 0.3333, 0.5, 0.475], ["N", 0.5, 0.8333, 0.475], ["N", 0.5, 0.3333, 0.475], ["N", 0.6667, 0.6667, 0.475], ["N", 0.8333, 1.0, 0.475], ["N", 0.6667, 0.1667, 0.475], ["N", 0.8333, 0.5, 0.475], ["N", 0.0, 0.8333, 0.475], ["N", 1.0, 0.3333, 0.475], ["Ga", 0.1667, 0.6667, 0.4331], ["Ga", 0.3333, 1.0, 0.4331], ["Ga", 0.1667, 0.1667, 0.4331], ["Ga", 0.3333, 0.5, 0.4331], ["Ga", 0.5, 0.8333, 0.4331], ["Ga", 0.5, 0.3333, 0.4331], ["Ga", 0.6667, 0.6667, 0.4331], ["Ga", 0.8333, 1.0, 0.4331], ["Ga", 0.6667, 0.1667, 0.4331], ["Ga", 0.8333, 0.5, 0.4331], ["Ga", 0.0, 0.8333, 0.4331], ["Ga", 1.0, 0.3333, 0.4331], ["N", 0.0, 0.5, 0.4195], ["N", 0.1667, 0.8333, 0.4195], ["N", 0.0, 0.0, 0.4195], ["N", 0.1667, 0.3333, 0.4195], ["N", 0.3333, 0.6667, 0.4195], ["N", 0.3333, 0.1667, 0.4195], ["N", 0.5, 0.5, 0.4195], ["N", 0.6667, 0.8333, 0.4195], ["N", 0.5, 0.0, 0.4195], ["N", 0.6667, 0.3333, 0.4195], ["N", 0.8333, 0.6667, 0.4195], ["N", 0.8333, 0.1667, 0.4195], ["Ga", 0.0, 0.5, 0.3776], ["Ga", 0.1667, 0.8333, 0.3776], ["Ga", 0.0, 0.0, 0.3776], ["Ga", 0.1667, 0.3333, 0.3776], ["Ga", 0.3333, 0.6667, 0.3776], ["Ga", 0.3333, 0.1667, 0.3776], ["Ga", 0.5, 0.5, 0.3776], ["Ga", 0.6667, 0.8333, 0.3776], ["Ga", 0.5, 0.0, 0.3776], ["Ga", 0.6667, 0.3333, 0.3776], ["Ga", 0.8333, 0.6667, 0.3776], ["Ga", 0.8333, 0.1667, 0.3776], ["N", 0.1667, 0.6667, 0.364], ["N", 0.3333, 1.0, 0.364], ["N", 0.1667, 0.1667, 0.364], ["N", 0.3333, 0.5, 0.364], ["N", 0.5, 0.8333, 0.364], ["N", 0.5, 0.3333, 0.364], ["N", 0.6667, 0.6667, 0.364], ["N", 0.8333, 1.0, 0.364], ["N", 0.6667, 0.1667, 0.364], ["N", 0.8333, 0.5, 0.364], ["N", 0.0, 0.8333, 0.364], ["N", 1.0, 0.3333, 0.364], ["H", 0.3333, 1.0, 0.3422], ["H", 0.1667, 0.1667, 0.3422], ["H", 0.3333, 0.5, 0.3422], ["H", 0.5, 0.8333, 0.3422], ["H", 0.6667, 0.6667, 0.3422], ["H", 0.6667, 0.1667, 0.3422], ["H", 0.8333, 0.5, 0.3422], ["H", 0.0, 0.8333, 0.3422], ["H", 1.0, 0.3333, 0.3422], ["Ga", 0.9985, 0.4982, 0.0005], ["Ga", 0.1619, 0.8343, 0.9978], ["Ga", 0.9986, 0.0038, 0.0013], ["Ga", 0.1684, 0.3373, 0.0033], ["Ga", 0.3378, 0.6826, 0.9992], ["Ga", 0.3258, 0.1651, 0.9997], ["Ga", 0.4961, 0.5034, 0.998], ["Ga", 0.6683, 0.8333, 0.0066], ["Ga", 0.4894, 0.9855, 0.9989], ["Ga", 0.658, 0.3267, 0.9982], ["Ga", 0.8344, 0.6643, 0.0016], ["Ga", 0.8329, 0.173, 0.999], ["N", 0.1654, 0.6679, 0.0129], ["N", 0.3304, 0.9974, 0.0123], ["N", 0.1647, 0.1681, 0.0167], ["N", 0.3361, 0.5125, 0.0129], ["N", 0.5039, 0.8336, 0.0161], ["N", 0.4947, 0.3357, 0.0123], ["N", 0.6668, 0.6653, 0.0136], ["N", 0.83, 0.0046, 0.0139], ["N", 0.6563, 0.158, 0.0121], ["N", 0.828, 0.491, 0.0138], ["N", 0.9985, 0.8363, 0.014], ["N", 0.999, 0.3353, 0.0146], ["Ga", 0.1665, 0.6668, 0.055], ["Ga", 0.3326, 0.9997, 0.0546], ["Ga", 0.1669, 0.1667, 0.0566], ["Ga", 0.3344, 0.5025, 0.055], ["Ga", 0.4993, 0.8335, 0.0571], ["Ga", 0.499, 0.3335, 0.0545], ["Ga", 0.6665, 0.6647, 0.056], ["Ga", 0.8346, 0.0026, 0.056], ["Ga", 0.6647, 0.1653, 0.0544], ["Ga", 0.8323, 0.4975, 0.0553], ["Ga", 0.0009, 0.8344, 0.0554], ["Ga", 0.9998, 0.3338, 0.0558], ["N", 0.0, 0.5, 0.0692], ["N", 0.1667, 0.8333, 0.0692], ["N", 0.0, 0.0, 0.0692], ["N", 0.1667, 0.3333, 0.0692], ["N", 0.3333, 0.6667, 0.0692], ["N", 0.3333, 0.1667, 0.0692], ["N", 0.5, 0.5, 0.0692], ["N", 0.6667, 0.8333, 0.0692], ["N", 0.5, 0.0, 0.0692], ["N", 0.6667, 0.3333, 0.0692], ["N", 0.8333, 0.6667, 0.0692], ["N", 0.8333, 0.1667, 0.0692], ["Ga", 0.0, 0.5, 0.111], ["Ga", 0.1667, 0.8333, 0.111], ["Ga", 0.0, 0.0, 0.111], ["Ga", 0.1667, 0.3333, 0.111], ["Ga", 0.3333, 0.6667, 0.111], ["Ga", 0.3333, 0.1667, 0.111], ["Ga", 0.5, 0.5, 0.111], ["Ga", 0.6667, 0.8333, 0.111], ["Ga", 0.5, 0.0, 0.111], ["Ga", 0.6667, 0.3333, 0.111], ["Ga", 0.8333, 0.6667, 0.111], ["Ga", 0.8333, 0.1667, 0.111], ["N", 0.1667, 0.6667, 0.1247], ["N", 0.3333, 1.0, 0.1247], ["N", 0.1667, 0.1667, 0.1247], ["N", 0.3333, 0.5, 0.1247], ["N", 0.5, 0.8333, 0.1247], ["N", 0.5, 0.3333, 0.1247], ["N", 0.6667, 0.6667, 0.1247], ["N", 0.8333, 1.0, 0.1247], ["N", 0.6667, 0.1667, 0.1247], ["N", 0.8333, 0.5, 0.1247], ["N", 0.0, 0.8333, 0.1247], ["N", 1.0, 0.3333, 0.1247], ["Ga", 0.1667, 0.6667, 0.1665], ["Ga", 0.3333, 1.0, 0.1665], ["Ga", 0.1667, 0.1667, 0.1665], ["Ga", 0.3333, 0.5, 0.1665], ["Ga", 0.5, 0.8333, 0.1665], ["Ga", 0.5, 0.3333, 0.1665], ["Ga", 0.6667, 0.6667, 0.1665], ["Ga", 0.8333, 1.0, 0.1665], ["Ga", 0.6667, 0.1667, 0.1665], ["Ga", 0.8333, 0.5, 0.1665], ["Ga", 0.0, 0.8333, 0.1665], ["Ga", 1.0, 0.3333, 0.1665], ["N", 0.0, 0.5, 0.1802], ["N", 0.1667, 0.8333, 0.1802], ["N", 0.0, 0.0, 0.1802], ["N", 0.1667, 0.3333, 0.1802], ["N", 0.3333, 0.6667, 0.1802], ["N", 0.3333, 0.1667, 0.1802], ["N", 0.5, 0.5, 0.1802], ["N", 0.6667, 0.8333, 0.1802], ["N", 0.5, 0.0, 0.1802], ["N", 0.6667, 0.3333, 0.1802], ["N", 0.8333, 0.6667, 0.1802], ["N", 0.8333, 0.1667, 0.1802], ["Ga", 0.0, 0.5, 0.222], ["Ga", 0.1667, 0.8333, 0.222], ["Ga", 0.0, 0.0, 0.222], ["Ga", 0.1667, 0.3333, 0.222], ["Ga", 0.3333, 0.6667, 0.222], ["Ga", 0.3333, 0.1667, 0.222], ["Ga", 0.5, 0.5, 0.222], ["Ga", 0.6667, 0.8333, 0.222], ["Ga", 0.5, 0.0, 0.222], ["Ga", 0.6667, 0.3333, 0.222], ["Ga", 0.8333, 0.6667, 0.222], ["Ga", 0.8333, 0.1667, 0.222], ["N", 0.1667, 0.6667, 0.2357], ["N", 0.3333, 1.0, 0.2357], ["N", 0.1667, 0.1667, 0.2357], ["N", 0.3333, 0.5, 0.2357], ["N", 0.5, 0.8333, 0.2357], ["N", 0.5, 0.3333, 0.2357], ["N", 0.6667, 0.6667, 0.2357], ["N", 0.8333, 1.0, 0.2357], ["N", 0.6667, 0.1667, 0.2357], ["N", 0.8333, 0.5, 0.2357], ["N", 0.0, 0.8333, 0.2357], ["N", 1.0, 0.3333, 0.2357], ["H", 0.3333, 1.0, 0.2575], ["H", 0.1667, 0.1667, 0.2575], ["H", 0.3333, 0.5, 0.2575], ["H", 0.5, 0.8333, 0.2575], ["H", 0.6667, 0.6667, 0.2575], ["H", 0.6667, 0.1667, 0.2575], ["H", 0.8333, 0.5, 0.2575], ["H", 0.0, 0.8333, 0.2575], ["H", 1.0, 0.3333, 0.2575], ["O", 0.5584, 0.6939, 0.6848], ["O", 0.4212, 0.0467, 0.862], ["Si", 0.3927, 0.4965, 0.8716], ["Si", 0.3046, 0.6314, 0.7786], ["O", 0.1388, 0.1875, 0.9196], ["O", 0.349, 0.9333, 0.6877], ["O", 0.7213, 0.0697, 0.6299], ["O", 0.2392, 0.7666, 0.6437], ["Si", 0.0884, 0.3785, 0.8084], ["O", 0.2197, 0.7115, 0.7719], ["O", 0.6958, 0.4563, 0.7624], ["Si", 0.5082, 0.4922, 0.9296], ["O", 0.2925, 0.7178, 0.9151], ["O", 0.7788, 0.7788, 0.9106], ["O", 0.7409, 0.4108, 0.7095], ["O", 0.0417, 0.7093, 0.6829], ["O", 0.6478, 0.0691, 0.8799], ["O", 0.0567, 0.1638, 0.6932], ["O", 0.637, 0.9014, 0.7733], ["O", 0.6181, 0.6238, 0.7332], ["Si", 0.5852, 0.537, 0.8173], ["O", 0.5051, 0.5536, 0.9602], ["Si", 0.104, 0.6348, 0.6622], ["O", 0.5, 0.578, 0.9009], ["Si", 0.8521, 0.6858, 0.8494], ["O", 0.7873, 0.1364, 0.7465], ["O", 0.3001, 0.9359, 0.7413], ["O", 0.2038, 0.9614, 0.638], ["O", 0.4572, 0.9892, 0.92], ["O", 0.342, 0.4242, 0.6769], ["O", 0.8503, 0.6432, 0.9642], ["O", 0.835, 0.2353, 0.963], ["Si", 0.534, 0.6611, 0.6515], ["Si", 0.1415, 0.17, 0.9544], ["O", 0.6817, 0.8491, 0.8739], ["O", 0.9887, 0.0463, 0.9642], ["O", 0.9987, 0.5095, 0.9581], ["O", 0.9189, 0.8453, 0.8618], ["O", 0.7344, 0.6645, 0.8267], ["O", 0.9469, 0.2692, 0.7913], ["O", 0.438, 0.9532, 0.7886], ["O", 0.2132, 0.1455, 0.7366], ["O", 0.9641, 0.6586, 0.8337], ["O", 0.4143, 0.7196, 0.8046], ["Si", 0.1413, 0.0865, 0.7062], ["Si", 0.529, 0.8832, 0.7987], ["O", 0.3853, 0.3949, 0.7501], ["O", 0.3338, 0.2401, 0.6352], ["Be", 0.202, 0.0946, 0.6502], ["O", 0.9481, 0.6503, 0.9154], ["O", 0.2824, 0.5486, 0.8733], ["Be", 0.1969, 0.2117, 0.8237], ["O", 0.2119, 0.4673, 0.7852], ["Si", 0.3221, 0.9311, 0.6543], ["Si", 0.8176, 0.4874, 0.7391], ["Si", 0.5122, 0.0831, 0.8903], ["O", 0.1844, 0.9199, 0.7915], ["Si", 0.6057, 0.3238, 0.7836], ["Si", 0.4302, 0.8405, 0.9321], ["O", 0.5374, 0.3357, 0.6745], ["Si", 0.9575, 0.7533, 0.705], ["O", 0.9067, 0.2316, 0.6629], ["Be", 0.0056, 0.1915, 0.9059], ["O", 0.0436, 0.9188, 0.7111], ["O", 0.498, 0.1681, 0.718], ["O", 0.5373, 0.9531, 0.7255], ["O", 0.9188, 0.0575, 0.8907], ["Si", 0.9181, 0.3515, 0.9392], ["Si", 0.2954, 0.6983, 0.8804], ["Si", 0.4232, 0.9984, 0.7182], ["Si", 0.489, 0.5583, 0.7551], ["O", 0.4653, 0.0193, 0.6374], ["O", 0.134, 0.2998, 0.8306], ["Be", 0.8834, 0.5178, 0.8924], ["O", 0.3994, 0.3288, 0.9267], ["O", 0.402, 0.6398, 0.7516], ["Si", 0.0415, 0.58, 0.8475], ["Si", 0.6108, 0.2757, 0.6955], ["O", 0.1767, 0.3232, 0.9653], ["Be", 0.6214, 0.7618, 0.9062], ["O", 0.5297, 0.5102, 0.6391], ["O", 0.6953, 0.2444, 0.7864], ["O", 0.4006, 0.8352, 0.9678], ["O", 0.5614, 0.8179, 0.9282], ["O", 0.1623, 0.5437, 0.676], ["O", 0.0397, 0.0771, 0.6408], ["Si", 0.4219, 0.3615, 0.6599], ["Si", 0.6014, 0.9306, 0.861], ["O", 0.8999, 0.411, 0.7515], ["Si", 0.2812, 0.8802, 0.774], ["O", 0.0691, 0.5015, 0.8221], ["O", 0.622, 0.9518, 0.8273], ["Si", 0.3167, 0.2377, 0.7618], ["O", 0.2524, 0.1185, 0.6813], ["O", 0.5874, 0.3914, 0.8135], ["O", 0.4461, 0.8133, 0.8694], ["O", 0.4802, 0.5258, 0.843], ["O", 0.8078, 0.7285, 0.6927], ["O", 0.2231, 0.1885, 0.7909], ["Si", 0.7532, 0.1974, 0.6517], ["Be", 0.2515, 0.4857, 0.6629], ["Si", 0.9872, 0.659, 0.9485], ["O", 0.9568, 0.4743, 0.8724], ["O", 0.3124, 0.3318, 0.8771], ["O", 0.6083, 0.2929, 0.9605], ["O", 0.2224, 0.0969, 0.837], ["O", 0.2653, 0.0822, 0.8934], ["O", 0.5438, 0.5777, 0.7878], ["Be", 0.2924, 0.0632, 0.8616], ["O", 0.6625, 0.1787, 0.6798], ["Be", 0.7985, 0.6466, 0.9081], ["O", 0.6646, 0.7862, 0.6359], ["Si", 0.6488, 0.3412, 0.9282], ["O", 0.6587, 0.4972, 0.9242], ["Si", 0.6821, 0.7392, 0.7082], ["Si", 0.8451, 0.8978, 0.8844], ["Si", 0.0344, 0.2026, 0.6608], ["O", 0.9203, 0.6522, 0.733], ["O", 0.1268, 0.789, 0.9602], ["O", 0.7873, 0.5802, 0.8771], ["O", 0.7501, 0.3201, 0.6332], ["Si", 0.6746, 0.9722, 0.7418], ["O", 0.9914, 0.5651, 0.6367], ["O", 0.5632, 0.2407, 0.9024], ["Si", 0.8338, 0.2642, 0.7691], ["O", 0.2568, 0.1272, 0.9636], ["O", 0.7343, 0.8932, 0.7217], ["O", 0.1478, 0.3428, 0.6414], ["Be", 0.2121, 0.0489, 0.8059], ["O", 0.4502, 0.2196, 0.7713], ["O", 0.1811, 0.7103, 0.862], ["O", 0.8104, 0.3849, 0.9205], ["O", 0.0038, 0.3173, 0.9176], ["Si", 0.2852, 0.2253, 0.9029], ["O", 0.3801, 0.6283, 0.6399]]}, "definitions": "The barrier for holes is the channel's valence edge less the insulator's, and that for electrons is the insulator's conduction edge less the channel's. By our own rule, the glass's valence edge passes over one filled level for every 20 anions, which in oxides usually puts it 0.2 to 0.7 eV under the highest, and with nitrogen can put it further. Its conduction edge passes over up to as many empty levels that are spread over fewer than ten atoms.", "run_times": ["r²SCAN and HSE06 on the channel's crystal (4 atoms): 11 s on 16 vCPUs (Intel Xeon).", "melt, quench and vibrations of the glass with PET-MAD, 6 runs (126 atoms): 2,245 to 2,468 s each on 4 vCPUs (AMD EPYC).", "r²SCAN relaxation of the glass in the DFT code, 6 runs (126 atoms): 110 to 371 s each on 16 vCPUs (AMD EPYC).", "levels of the glass in the DFT code, once with HSE06 and twice with dielectric-dependent PBE0, 6 runs (126 atoms): 200 to 376 s each on 16 vCPUs (AMD EPYC, Intel Xeon).", "melt and quench of the insulator on the channel with PET-MAD, 10 runs (303 atoms): 784 to 2,208 s each on 16 vCPUs (AMD EPYC, Intel Xeon).", "r²SCAN relaxation of the stack in the DFT code, 10 runs (393 atoms): 309 to 665 s each on 16 vCPUs (AMD EPYC, Intel Xeon)."]}